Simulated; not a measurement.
{"formula": "Mn5Rh6As", "space_group": "Immm", "property": "magnetocrystalline anisotropy and orbital moments", "method": {"name": "r²SCAN with spin–orbit coupling, in the projected form, by second variation, summed by tetrahedra", "program": "dft", "known_error": "On 20 ferromagnetic metals in our tests, given their measured structures and orders, it had the measured easy direction for 16 and the anisotropy constant within a factor of two for 10, but another order can reverse its sign. r²SCAN has no unique form for spins that can tilt. On 60 random magnets with small cells, in the DFT code but with smearing, older PAW data and coarser k-meshes, the spin–orbit part in its multicollinear form, which we trust less, differed from the projected form's by a median of 21%, and had the other sign for 6. In the projected form, second variation came within 10% of self-consistent runs for 56 of the 58 of those that had both."}, "notes": ["These values belong to the calculated collinear order, which may well not be the real one, and another order would have others.", "The anisotropy is for 0 K, and includes the dipolar energy. We haven't tested the orbital moments against measurements.", "An element's sites are numbered as they come in the structure.", "The remaining notes are on the crystal's structure and ground state.", "r²SCAN can give a metal moments that are too large, or that the real one lacks, and can choose the wrong order.", "r²SCAN's large moments on Mn made several metals' volumes over 5% too large in our tests."], "caution": "Some of these results are doubtful; see the notes after them.", "values": {"anisotropy_constant_MJ_per_m3": 0.1, "anisotropy_energy_meV_per_magnetic_atom": 0.022, "easy_axis": "b", "hard_axis": "a", "direction_is_clear_of_the_k_point_error": false, "spin_magnetisation_T": 1.56, "orbital_moments_μB": {"spins along b": {"Mn1": 0.017, "Mn2": 0.023, "Mn3": 0.018, "Rh1": 0.002, "Rh2": 0.003}, "spins along c": {"Mn1": 0.021, "Mn2": 0.02, "Mn3": 0.018, "Rh1": 0.002, "Rh2": 0.005}}}, "structure": {"cell": {"a": 4.29, "b": 6.059, "c": 12.872}, "sites": [["Mn", "2a", 0, 0, 0], ["Mn", "4i", 0, 0, 0.3265], ["Mn", "4j", 0.5, 0, 0.1657], ["Rh", "4h", 0, 0.2402, 0.5], ["Rh", "8l", 0, 0.2552, 0.1632], ["As", "2d", 0.5, 0, 0.5]], "relaxed_in": "r²SCAN", "starting_structure": "a calculated one from the Alexandria database"}, "ground_state": {"method": "r²SCAN", "program": "dft", "energy_above_hull_meV_per_atom": 0, "magnetic_order": "ferromagnetic"}, "notes_on_the_results": {"notes": ["Spin–orbit coupling is added to the collinear state by second variation. In r²SCAN the spin moments within atomic spheres are Mn1 3.84, Mn2 3.82, Mn3 3.90, Rh1 0.47, Rh2 0.53, As −0.03 μB. The magnetic atoms are taken to be those of Mn1, Mn2 and Mn3.", "The easiest direction comes out as b. Spins along c cost 0.0218 meV per magnetic atom more, and along a, the hardest, 0.0996. The barrier between the first two is K = 0.104 MJ/m³, to within about 0.083 from the k-points and how they are summed. K is too near its error, so which direction is easier isn't settled.", "In meV per magnetic atom, the energy along c less that along b is made of +0.0363 from spin–orbit coupling in second variation with smearing, −0.0153 from removing the smearing and +0.0008 from the dipolar fields between the atoms (without a sample's shape). Half the change in each element's spin–orbit energy is Mn +0.0245, Rh +0.0031, As +0.0110. That splits what two elements cause together equally between them, and would add up to the first part if second order were exact.", "Orbital moments are means over a site's atoms, projected on orthogonalised (Löwdin) atomic orbitals, in second variation, and positive where parallel to the atom's spin.", "The anisotropy field 2|K|/M would be 0.168 T and the hardness 0.23, but no field, magnetic hardness or energy product is given as a value, since K's sign isn't settled.", "The dipolar part is summed over the spin density of the run without spin–orbit coupling. It leaves out each atom's field on itself, taking an atom to be all the points that lie nearest to it. With touching spheres as the atoms, it would be +0.0007 meV per magnetic atom, in place of +0.0008.", "In its projected form, r²SCAN sees the spin density only along the direction that is being tested, so a tilt of the spins away from that direction has no exchange field.", "The finest k-mesh has 1,944 points. The directions' energies are summed on it by tetrahedra, which have no smearing but converge more slowly with the k-mesh. The density, the spin and orbital moments and the elements' shares have a Gaussian smearing of 0.1 eV. The PAW data and the cutoff, of 528 eV, are the defaults of the DFT code."]}, "run_times": {"this_property": ["r²SCAN single point (12 atoms, 243 k-points, spin-polarised): 20 s on 8 vCPUs (Intel Xeon).", "NumPy and SciPy, dipolar sum over the spin density: 5 s on 8 vCPUs (Intel Xeon).", "r²SCAN single point with force-theorem magnetic anisotropy, continued from the converged state (12 atoms, 243 k-points, 1,944-point k-mesh for the non-self-consistent bands, spin-polarised): 3.8 min on 8 vCPUs (Intel Xeon).", "Together these used 34 vCPU-minutes."]}}